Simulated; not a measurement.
{"formula": "Li3TeSe3Cl", "space_group": "R3m", "property": "orbital make-up of the electronic states", "method": {"name": "r²SCAN+rVV10, with Löwdin's projections of the states", "program": "our DFT code", "known_error": "In our tests on 61 crystals, our DFT code and VASP agreed within 0.05 eV on a centre and 1 point on a share nine times in ten, but another choice of orbitals often changes a share by 10 to 60% of itself, and typically moves a centre by 0.1 eV, or by 0.3 for an early metal's d and 0.7 for a metal's p."}, "notes": ["Our DFT code projects the states on free atoms' orbitals, made orthogonal by Löwdin's method, and our own script averages over energy, so counts and shares are approximate.", "A shell's centre is the mean energy of the middle 80% of its filled states, over all its element's atoms, and its marks are the means around their 10% and 90% points. Its count includes its share of the bonds, so a formally empty shell has one too.", "Energies are from the valence-band top, and states are counted down to −17 eV. A shell may have gaps between its marks, so its centre is a mean and needn't be a level. Weight in a distant band can pull a mark far out, and the centre too.", "The shares of the highest filled and the lowest empty state are means over any states that are degenerate with them. Those within 0.3 eV can differ, since a flatter band nearby can outweigh that state.", "The rest of the states lies in shells that aren't named, such as most elements' outer s, or in no orbital, as between the atoms. Most metals' empty p shells aren't projected on, so their neighbours' counts and shares take in part of that weight.", "These states are calculated without spin–orbit coupling, which would split Se 4p and Te 5p.", "The remaining notes are on the crystal's structure and ground state.", "The gap in r²SCAN+rVV10 is typically 20 to 30% too narrow, by our tests."], "structure": {"cell": {"a": 7.832, "c": 11.418}, "sites": [["Li", "9b", 0.1683, 0.8317, 0], ["Te", "3a", 0, 0, 0.6579], ["Se", "9b", 0.1678, 0.8322, 0.2263], ["Cl", "3a", 0, 0, 0.9906]], "relaxed_in": "r²SCAN+rVV10", "starting_structure": "a calculated one, made by putting other elements into a structure from the Materials Project or the Crystallography Open Database and relaxing it with the learned potential PET-OMat"}, "values": {"filled_shells": {"Te 5s": {"electrons_per_atom": 1.8, "centre_eV": -11.46, "lower_mark_eV": -13.9, "upper_mark_eV": -6.5}, "Te 5p": {"electrons_per_atom": 3.3, "centre_eV": null, "lower_mark_eV": null, "upper_mark_eV": -1.7}, "Se 4p": {"electrons_per_atom": 4.8, "centre_eV": -1.43, "lower_mark_eV": -3.9, "upper_mark_eV": -0.4}, "Cl 3p": {"electrons_per_atom": 5.8, "centre_eV": -2.47, "lower_mark_eV": -3.1, "upper_mark_eV": -1.4}}, "shares_within_0.3_eV_of_the_valence_band_top_percent": {"Se 4p": 93, "Te 5p": 2, "Cl 3p": 2, "Te 5s": 1, "the rest": 2}, "shares_within_0.3_eV_of_the_conduction_band_bottom_percent": {"Se 4p": 46, "Te 5p": 33, "Te 5s": 7, "Cl 3p": 2, "the rest": 13}, "shares_of_the_highest_filled_state_percent": {"Se 4p": 99, "the rest": 1}, "shares_of_the_lowest_empty_state_percent": {"Se 4p": 46, "Te 5p": 33, "Te 5s": 8, "the rest": 13}}, "ground_state": {"method": "r²SCAN+rVV10", "program": "our DFT code", "energy_above_hull_meV_per_atom": 47, "magnetic_order": "none"}, "notes_on_the_results": {"notes": ["Part of Te 5p lies far down, among the s bands, which pull its lower mark down to −9.3 eV, and can pull its centre too, which comes out at −3.81 eV, so neither is given as a value."]}, "run_times": {"this_property": ["Our DFT code, r²SCAN+rVV10 single point with density of states (8 atoms, 5×5×5 k-mesh, 10×10×10 k-mesh for the density of states): 14 s on 16 vCPUs (Intel Xeon)."]}}